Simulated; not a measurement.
{"formula": "CrCoIr6", "space_group": "P4/mmm", "property": "Mössbauer parameters", "of": {"nucleus": "193Ir"}, "method": {"name": "r²SCAN", "program": "dft", "known_error": "These runs use the DFT code's usual PAW data, as the ground state did."}, "notes": ["The hyperfine field rests on the calculated magnetic order, leaves out its orbital and dipolar parts, which can be as large, and isn't given as a value. It has hardly been tested at this nucleus, and may be several times off.", "Spin–orbit coupling is left out, which can move the gradients at and beside Ir. In our tests it moved some heavy elements' by next to nothing, and Bi's in Bi₂Se₃ by over half.", "The gradients are those of the magnetic state, whose order, uneven filling of the orbitals or slight distortion can give a site a gradient or an asymmetry that the structure's symmetry forbids.", "Where the asymmetry is near 1, the signs and Vzz's axis say little.", "The remaining notes are on the crystal's structure and ground state.", "r²SCAN puts the magnetic metals Cr, Fe and Co too low in energy beside many of their compounds, so one that has been made can seem unstable, most of all where that element is among its competing phases.", "r²SCAN can give a metal moments that are too large, or that the real one lacks, and can choose the wrong order."], "structure": {"cell": {"a": 5.374, "c": 3.79}, "sites": [["Cr", "1a", 0, 0, 0], ["Co", "1c", 0.5, 0.5, 0], ["Ir", "2f", 0, 0.5, 0], ["Ir", "4k", 0.2509, 0.2509, 0.5]], "relaxed_in": "r²SCAN", "starting_structure": "a calculated one from the Alexandria database"}, "values": {"sites": {"Ir1": {"isomer_shift_mm_per_s": 0.55, "quadrupole_splitting_mm_per_s": 1.17, "Vzz_1e21_V_per_m2": 6.65, "asymmetry": 0.94, "Vzz_axis": "at right angles to c (towards a neighbouring Cr)", "contact_hyperfine_field_T": null}, "Ir2": {"isomer_shift_mm_per_s": 0.56, "quadrupole_splitting_mm_per_s": -0.94, "Vzz_1e21_V_per_m2": -6.02, "asymmetry": 0.26, "Vzz_axis": "at right angles to c", "contact_hyperfine_field_T": null}}, "mean_isomer_shift_mm_per_s": 0.56}, "ground_state": {"method": "r²SCAN", "program": "dft", "energy_above_hull_meV_per_atom": 33, "magnetic_order": "ferrimagnetic"}, "notes_on_the_results": {"notes": ["The parameters are for atoms at rest. Velocities are for the γ ray of 73 keV. The splitting has the sign of eQVzz, for the ground level's tabulated quadrupole moment Q of +751 mb (Stone, IAEA, INDC(NDS)-0833, 2021). A site's number counts its element's sites in the structure's order.", "At Ir1 the calculation gives a contact hyperfine field of +2.1 T, counted as positive along the crystal's net spin moment.", "At Ir2 the calculation gives a contact hyperfine field of +9.4 T, counted as positive along the crystal's net spin moment.", "By Löwdin's projections in the DFT code, Ir1's d orbitals hold 7.90 electrons, and dxy + dx²−y² − (dxz + dyz)/2 − dz² is −0.01, with z along the axis of Vzz; Ir2's d orbitals hold 7.90 electrons, and dxy + dx²−y² − (dxz + dyz)/2 − dz² is +0.07, with z along the axis of Vzz. These counts move charge from anions to cations, so they compare only between sites with like neighbours, and to about 0.03 electron. A positive imbalance makes Vzz more positive, but uneven p orbitals, which aren't counted, often outweigh it.", "The isomer shift is against Ir metal, from the density at the nucleus by a straight line that is fitted to the measured shifts of 7 sites. So few sites make the known error itself unsure, and five of them are complex ions, which we calculated in salts of our own choice."]}, "run_times": {"this_property": ["r²SCAN single point with electric field gradients (8 atoms, 3,564 k-points, spin-polarised): 59 s on 16 vCPUs (Intel Xeon).", "r²SCAN single point with electric field gradients on a coarser k-mesh as a check (8 atoms, 1,764 k-points, spin-polarised): 4.2 min on 4 vCPUs (Intel Xeon).", "r²SCAN single point (8 atoms, 784 k-points, spin-polarised): 2.1 min on 4 vCPUs (AMD EPYC).", "Together these used 41 vCPU-minutes."]}}